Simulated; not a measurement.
{"step": "AlH2(Cp)* → AlH2* + (Cp)*", "abbreviations": {"Cp": "cyclopentadienyl, C5H5"}, "face": "θ-CuAl₂(001)", "about": "Part of a network of reactions for the thermal atomic layer deposition of CuAl2 on itself. The slab was cut from the crystal at rev-vdW-DF2's lattice (a = 6.044, c = 4.870 Å), and is 7.1 Å thick, with its lowest 55% of atoms held and Al outermost. In rev-vdW-DF2 it had the lowest surface energy of 29 endings of 9 low-index faces that aren't polar, each in its smallest cell, at chemical potentials midway between those of the film's equilibria with its two neighbouring solids. In rev-vdW-DF2's tests of this slab with Cl, CO and an adatom, a finer k-mesh than the energies' moved an energy of adsorption by up to 0.07 eV (5.8%), a wider cell (where the site was the same) by 0.02 eV (1.8%), and more held layers by 0.10 eV (8.0%), where the percentages are of those energies' mean size. The film is taken to be this form of the crystal, though it may grow in another, or be amorphous.", "method": "Plane-wave PAW DFT in our DFT code. rev-vdW-DF2 made the structures and vibrations, from starts that learned potentials proposed, and r²SCAN+rVV10, optB88-vdW and RPBE are single points on those structures. optB88-vdW is close kin to rev-vdW-DF2, so their agreement shows little, and RPBE has no dispersion, so it binds large fragments too weakly. A star marks what is adsorbed. Each fragment is alone in its cell on a clean face, where a film that grows is crowded and rough. Energies are electronic, with no zero-point energy unless they say so. The slab is Al64Cu24, with its lowest 48 atoms held, in a cell of 1.46 nm² by 25 Å, with a dipole correction. Its k-mesh is 3×3 for structures and 3×3 for energies, which are extrapolated from a Gaussian smearing of 0.2 eV. Each energy had a search for lower electronic states. rev-vdW-DF2's also tested for a magnet, and the other methods have spin only where it found one. Wavenumbers are with the slab held still, so by the reduced mass the stretch of a bond to one of its atoms is too low, by up to about half where that atom is much the lighter. Reactants and products are each at their lowest found, and apart, from runs that aren't among those timed here. Free molecules and solids were relaxed in rev-vdW-DF2 too, in cells and meshes of their own, and each method has one cutoff for them and the slab. Atoms count as bonded within 1.22 times the sum of their covalent radii plus 0.1 Å, and hollows of different stacking aren't told apart.", "search": "The learned potential PET-MAD began 32 scans, and refined the lowest, which it also tried at 24 other places. Another learned potential climbed from 32 copies of the lowest tops. DFT tried 2 of the lowest paths, and a lower one may exist. Moves between sites and conformers are taken to be faster than the step. One calculator jumped between all these structures, which is the likely cause of any warning on its trajectory's energy.", "known_errors": ["Against 15 barriers of small molecules on Ru, Rh, Ir and NiAl, derived from measurements (three are those of functionals that match molecular beams, one of them RPBE), the mean absolute error was 0.41 eV (46% of the mean size) in rev-vdW-DF2, 0.50 (55%) in r²SCAN+rVV10, 0.35 (39%) in optB88-vdW and 0.16 (18%) in RPBE. On average rev-vdW-DF2 put the 7 from the gas 0.56 eV (77%) too low, the 5 splittings on the surface 0.29 eV (31%) too low and the 3 recombinations 0.28 eV (22%) too high. In rev-vdW-DF2, 29 differences between them of over 0.2 eV (0.87 on average) were 58% off, and 86% had the right sign. So rev-vdW-DF2 missed our pass mark (0.2 eV and 25%, with differences under 50% off and 85% right in sign). RPBE met it. Trends between faces are barely tested. No measured case had a halogen, a precursor or a large ligand, or was on Mo or a silicide.", "In all 26 whole reactions that were checked against tabulated enthalpies (of metal halides, carbonyls and RuO₄), all four methods put the way from the gaseous precursor to the film too far uphill, by a mean 1.6 to 1.9 eV a molecule (47% to 57% of the mean size). Their spread doesn't show this error, and how it's shared among the steps is unknown.", "A random 162 steps were searched again on PET-MAD alone, about three times as hard and from another seed. In rev-vdW-DF2 its top was over 0.1 eV lower (about 14% of a typical barrier) in 24, and that much higher in 11. Only 10 of the lower ones were converged saddles that lead to the products, and those were at most 0.5 eV lower.", "As a test of the program alone, VASP made r²SCAN+rVV10 single points on the same structures for 1099 steps of smaller fragments without spin. Its barriers differed from our DFT code's by a mean 0.004 eV (0.6% of their mean size), and by at most 0.03."], "outcome": "The top is a saddle that was converged on DFT's forces, with a negative curvature along its mode. DFT relaxations from its two sides gave the structures before and after it. Those could stop at 0.05 eV/Å, so either may be a shelf and no true minimum.", "top_above_the_reactants_eV": {"rev-vdW-DF2": 0.23, "r²SCAN+rVV10": 0.36, "optB88-vdW": 0.15, "RPBE": 0.58, "range": "0.43 eV, 130% of their mean size (0.21 eV without RPBE)"}, "top_above_the_free_molecule_eV": {"rev-vdW-DF2": -1.52, "r²SCAN+rVV10": -1.66, "optB88-vdW": -1.61, "RPBE": -0.53, "range": "1.13 eV, 85% of their mean size (0.14 eV without RPBE)", "signs": "agree"}, "reaction_energy_eV": {"rev-vdW-DF2": -0.16, "r²SCAN+rVV10": 0.0, "optB88-vdW": -0.13, "RPBE": 0.09, "range": "0.25 eV, of values near zero (0.16 eV without RPBE)", "signs": "differ, but only by RPBE's"}, "rates": {"about": "By transition-state theory, at kT/h over the highest in free energy of the top and the two sides, with no tunnelling, diffusion or count of equivalent paths. Where two fragments meet, a constant is per site, and is to be multiplied by both coverages. The adsorbate's atoms vibrate harmonically on a rigid slab, with imaginary modes and those under 50 cm⁻¹ raised to that, which understates the entropy of what is loosely bound.", "°C": [200, 300, 400], "forward": {"rev-vdW-DF2_zero_point_change_to_the_top_eV": -0.07, "rev-vdW-DF2_prefactor_over_the_top_at_300_°C_per_s": "1.0e+11", "log10_rate_constant_per_s": {"rev-vdW-DF2": [9.4, 9.7, 9.9], "r²SCAN+rVV10": [8.0, 8.5, 8.9], "optB88-vdW": [10.2, 10.3, 10.4], "RPBE": [5.6, 6.6, 7.2], "range": [4.6, 3.7, 3.2], "range_without_RPBE": [2.2, 1.8, 1.5]}}, "backward": {"rev-vdW-DF2_zero_point_change_to_the_top_eV": -0.03, "rev-vdW-DF2_prefactor_over_the_top_at_300_°C_per_s": "2.0e+11", "log10_rate_constant_per_s": {"rev-vdW-DF2": [7.4, 8.1, 8.6], "r²SCAN+rVV10": [7.8, 8.4, 8.8], "optB88-vdW": [8.6, 9.0, 9.4], "RPBE": [6.4, 7.2, 7.8], "range": [2.2, 1.8, 1.6], "range_without_RPBE": [1.2, 0.9, 0.8]}}, "from_the_gas": {"about": "Of an ideal gas that is trapped at every collision, and then either leaves or takes this step, on 15 sites a nm².", "collisions_per_site_and_s_at_10_Pa": [8300.0, 7600.0, 7000.0], "log10_chance_per_collision": {"rev-vdW-DF2": [0.0, 0.0, 0.0], "r²SCAN+rVV10": [0.0, 0.0, 0.0], "optB88-vdW": [0.0, 0.0, 0.0], "RPBE": [-0.8, -1.7, -2.3], "range": [0.8, 1.7, 2.3], "range_without_RPBE": [0.0, 0.0, 0.0]}}}, "in_rev-vdW-DF2": {"apart": {"AlH2(Cp)*": "Al to 3 Al; H to 1 Al (×2)", "AlH2*": "Al to 4 Al and 1 Cu; H to 1 Al (×2)", "(Cp)*": "C to 1 Al"}, "along_the_path": {"before": {"eV_against_the_top_on_the_structures_mesh": -0.06, "parting_Al1–C4_Å": 2.44, "bonded": "Al to 2 Al; C to 1 Al (×3); H to 1 Al"}, "top": {"eV_against_the_top_on_the_structures_mesh": 0.0, "parting_Al1–C4_Å": 3.0, "bonded": "Al to 2 Al; C to 1 Al (×3); H to 1 Al"}, "after": {"eV_against_the_top_on_the_structures_mesh": -0.08, "parting_Al1–C4_Å": 3.81, "bonded": "Al to 3 Al; C to 1 Al (×3); H to 1 Al"}}, "at_the_top": {"bonds_to_the_slab_Å": {"Al1–Al(s)": [2.56, 2.72], "C2–Al(s)": [2.03], "C8–Al(s)": [2.07], "C10–Al(s)": [2.05], "H12–Al(s)": [1.74]}, "own_bonds_Å": {"C2–C4": 1.49, "C4–C6": 1.36, "C6–C8": 1.48, "C2–C10": 1.56, "C8–C10": 1.55, "Al1–H12": 1.74, "Al1–H13": 1.6}, "bader_charge_e": -2.48, "bader_charges_e": {"Al1": 0.97, "C2": -0.57, "C4": -0.11, "C6": -0.08, "C8": -0.54, "C10": -0.62}, "work_function_eV": {"clean": 4.06, "with_it": 4.15}, "largest_move_of_a_slab_atom_Å": 0.64, "wavenumbers_cm-1": "76i 114 144 176 191 220 248 331 361 396 429 529 548 587 690 727 766 847 862 900 908 958 984 986 1029 1072 1132 1195 1204 1224 1303 1359 1493 1818 2808 2950 2951 3069 3092", "structure_Å": "Al1 0.00 0.00 2.29; C2 -0.29 -4.01 2.08; H3 -1.10 -4.69 2.40; C4 0.00 -2.91 3.04; H5 -0.77 -2.41 3.64; C6 1.33 -2.64 3.07; H7 1.81 -1.89 3.69; C8 2.07 -3.53 2.14; H9 3.06 -3.84 2.50; C10 1.09 -4.70 1.87; H11 1.22 -5.47 2.66; H12 1.68 -0.06 1.84; H13 0.05 0.49 3.81; Al(s) 1.64 0.32 0.14; Al(s) -1.51 -0.53 0.28; Al(s) -0.86 -3.30 0.27; Al(s) 2.50 -2.67 0.31; Al(s) 1.48 -5.65 0.10"}}, "notes": ["No barrier was sought between the gas and its adsorbed state."], "run_times": ["a search for a fragment's poses with the learned potential PET-MAD (101 atoms): 747 s on 16 vCPUs (Intel Xeon).", "a search for a step's saddles with the learned potential PET-MAD (101 atoms): 2,369 s on 16 vCPUs (Intel Xeon).", "rev-vdW-DF2 search for a saddle and its ends in our DFT code, with the learned potential PET-MAD choosing the steps, 2 runs (101 atoms): 508 to 743 s each on 16 vCPUs (Intel Xeon).", "rev-vdW-DF2 relaxation of a slab in our DFT code (88 atoms): 45 s on 16 vCPUs (AMD EPYC).", "rev-vdW-DF2 single point on a slab in our DFT code, with a search for lower electronic states, 3 runs (88 to 101 atoms): 29 to 356 s each on 16 vCPUs (AMD EPYC).", "r²SCAN+rVV10 single point on a slab in our DFT code, with a search for lower electronic states, 2 runs (88 to 101 atoms): 112 to 134 s each on 16 vCPUs (AMD EPYC).", "optB88-vdW single point on a slab in our DFT code, with a search for lower electronic states, 2 runs (88 to 101 atoms): 32 to 116 s each on 16 vCPUs (AMD EPYC, Intel Xeon).", "RPBE single point on a slab in our DFT code, with a search for lower electronic states, 2 runs (88 to 101 atoms): 34 to 35 s each on 16 vCPUs (AMD EPYC).", "searches for saddles and their ends with a learned potential, and not DFT (101 atoms): 32 s on one shared H100.", "rev-vdW-DF2 force constants of an adsorbate by finite differences in our DFT code, 3 runs (101 atoms): 482 to 828 s each on 16 vCPUs (AMD EPYC)."]}